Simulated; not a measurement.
{"film": "Ir", "face": "Ir(100)", "precursor": "Ir(EtCp)(chd)", "co_reactants": ["CH3OH"], "abbreviations": {"EtCpH": "1-ethylcyclopentadiene, C7H10", "EtCp": "ethylcyclopentadienyl, C7H9", "chd": "1,3-cyclohexadiene, C6H8", "C6H6": "benzene, C6H6"}, "about": "A calculated cycle of thermal atomic layer deposition (ALD), in growth on one face of the film itself, so it says nothing of nucleation on another material. Its values are calculated, and use a measurement only where they say so. The precursor and the process may never have been tried, and volatility wasn't calculated. * marks an adsorbed species, (g) a gas and (s) a solid. Formulas show which atoms are joined, and no multiple bonds.", "caveat": "In rev-vdW-DF2's tests of this slab with Cl, CO and an adatom, a finer k-mesh than the energies' moved an energy of adsorption by up to 0.009 eV (0.5%), a wider cell (where the site was the same) by 0.02 eV (0.9%), and more held layers by 0.06 eV (3.3%), where the percentages are of those energies' mean size. This face is as it was cut. A real clean Ir(100) takes on a denser, nearly hexagonal top layer, which many adsorbates undo, and which wasn't calculated.", "series": ["Thermal ALD on Ir(100) with CH3OH, in which the metal's precursor changes", "Thermal ALD on Ir(100) from Ir(EtCp)(chd), in which the co-reactant changes", "Thermal ALD from Ir(EtCp)(chd) and CH3OH, in which the film or its face changes"], "conditions": "Ir(EtCp)(chd) at 10 Pa for 2 s, then CH3OH at 100 Pa for 10 s, each followed by 5 s in vacuum.", "method": {"slab": "The slab was cut from the crystal at rev-vdW-DF2's lattice (a = 3.859 Å), and is 7.7 Å thick, with its lowest 60% of atoms held. In rev-vdW-DF2 its surface energy is 22% above that of the lowest face that was tried, (111).", "dft": "Plane-wave PAW DFT in our DFT code. Each adsorbed fragment and each step was calculated alone on a slab about 11 to 14 Å wide. Learned potentials proposed poses and paths, and rev-vdW-DF2 gave the structures and the adsorbates' harmonic vibrations. r²SCAN+rVV10, optB88-vdW and RPBE are single points on those. optB88-vdW is close kin to rev-vdW-DF2, so their agreement shows little. RPBE has no dispersion, and can leave a molecule unbound on those structures, which acts as a false barrier to its landing, so its kinetics means little for bulky precursors.", "network": "The steps were listed by rule: the loss of each ligand, the scissions of small fragments, chosen transfers of H and of ligands, and the ways to volatile products. A step outside that list may be faster. A metal complex or silane that any of our cycles doses is taken only in the pose in which it lands, even where a step makes it on the face. Some have a form that is lower by 0.2 to about 2 eV, so such a step can be far too slow. A larger ligand breaks down only by the one or two routes that a rough search with the learned potential PET-MAD found easiest, and takes H in one order. That choice matters: for one Ru precursor, adding other cycles' carbon fragments cut the growth 7 to 600 times, and the precursor's own deposition thousands of times.", "rates": "Harmonic transition-state theory, on the adsorbates' own modes less a saddle's lowest, with those under 50 cm⁻¹ raised to that, and ideal gases with their full entropy. There's no tunnelling, and equivalent paths count once. Diffusion and a molecule's landing in its adsorbed state are assumed to have no barrier. An atom joins or leaves a solid, with no barrier, as a bare adatom. On a flat face a lone one usually lies well above the solid, so the last ligand may leave more easily at a real step or island. A metal atom can also do so with one of the face's O, as at a kink, and in a further run with one halogen. Either can give etching, which may or may not be real. Where DFT's layers of a compound film's own elements, or of Al or Zn, gather into islands, atoms also pass straight between those and the solids, which can speed etching as well as growth, though a step's values are a lone adatom's. Other atoms first have to leave theirs.", "simulation": "Our own mean-field rate equations, with 15 sites a nm² and nothing fitted to measurements, ran from the clean face for up to 100 cycles. Residues can go on building up for thousands, so even a growth that isn't marked as still changing may later fall, or stop. By-products never return, one with a metal, Si or B but no C or H leaves no faster than its vapour pressure in that functional allows (where it isn't also a reactant, and the calculated solids and 100 Pa of O2 can make it up; RPBE's is often many powers of ten above the others', and can give false etching), and the face keeps its structure. In a cycle, residues stay on top and block the face, and a solid that their chemical potentials favour is only noted. The precursor was also run by itself, on the steps that all its cycles on this face share, and once more with its metal's carbides, nitrides, oxides and phosphides free to grow and one atomic layer of the film within reach. Any carbon of its own can also become graphite, with no barrier, in a third such run, and in no other. In those three its own O, and its N except on a nitride, are crowded as its other fragments are. No other solid has a surface of its own, so the model can miss the growth of an oxide that ends a real window. The cycles ended sooner only where they repeated exactly, or were very slow to integrate. Any others are marked as still changing if their deposit varied by over 5% plus 0.005 atoms a nm² in the last 30, unless they swing. A swing's mean can depend on the time steps. Bare foreign adatoms that are under 1e-20 a site name no solid, unless the face also holds islands of them, or bare carbon chains.", "crowding": "A fragment's binding weakens as in DFT's layers of it, or of one with the same two or more atoms other than H, and steeply beyond the densest, which a small cell can make too sharp for a large ligand. Any other, and NH3, is raised by the layer's spreading pressure times its van der Waals footprint, and if it's volatile by at most its binding. Any attraction in DFT's layers is left out, unless single atoms gather into islands. A gas with a calculated vapour pressure counts as volatile above 1e-4 Pa, a sharp switch that can itself start or stop the growth. Only this cycle's own layers lend their curves, so another cycle on this face may crowd the same fragment differently. A molecule that may lie on top of the layer takes almost no room, so one that evaporates slowly can pile up past a layer. A metal complex's saddle is raised as its reactants are, and any other by the mean of its two sides. There are no hydrogen bonds between unlike species, so NH3 and H2O are hindered too much. In 5678 of our rev-vdW-DF2 calculations of a fragment or a saddle in a layer of another, made after this rule was chosen, the mean rise was 0.52 eV, and 0.80 eV by this rule, whose mean error was 0.50 eV (77% of the rises' mean size). 40% of those layers were of O, CO, Cl or F, and 75% on pure metals. A full layer can jam, since a step's products need their whole size in it, which can give a false lack of growth. Growth can be very sensitive to those sizes: making one residue 7% smaller cut one cycle's a hundredfold, and giving fragments that differ only in H their own sizes, in place of one, moved some onsets by over 200 K, in several functionals alike. The model also assumes that H crowds only H, that bare metal atoms crowd only each other, that a co-reactant's own O, N, halogen, Si, B, Al or Zn species crowd only each other (but for O beside a halide or oxide precursor), and that all the rest crowd each other. In DFT's layers those groups do crowd each other. The assumption stands in for a real layer's defects and for reactions on top of it, so the groups' amounts can add up to more than a real face holds. One further run has a single group. Where a layer was calculated in two cells, and its lone fragment binds more strongly in the wider one than in the narrower, that gain is left out, as is any smaller repulsion."}, "checks_against_measurements": ["This model missed our pass mark against published processes (70% of each outcome right, and temperatures within 50 K, better than guessing their median and 75% in order). So did an earlier version, whose cases guided its changes. It ran at its own doses, on flat faces, and is fitted to no case, but wasn't built blind to any. Growth counted, self-limited or not, at any temperature that the paper tried, unless one foreign solid stayed favoured. The figures are rev-vdW-DF2's. Its new cases are too few for a pass. Of 6 processes that grew the metal, it grew it in 3, but all of those are just old cases with one more dose. In 6 that grew an oxide or a nitride, it grew no metal, but nothing else either. For 7 precursors, its temperatures of decomposition were a mean 219 K from the published ones (42% of the absolute temperature; +162 K with its sign), or 120 K (23%; +40 K) if their carbon can become graphite, against 85 K for guessing their median. Many of the published ones are only upper bounds, and one is disputed. On the old cases, which are no test of the changes, it grew the metal in 19 of the 24 that did (RPBE in 4, and rev-vdW-DF2 in 2 if every adsorbate crowds every other), and wrongly in 3 of the 11 that didn't. It was off by 78 K (16%; +58 K) in 18 lowest reported temperatures of growth, against 47 K for guessing, and by 267 K (50%; +255 K) in 8 of decomposition, or 126 K (24%; +37 K) with graphite, against 86 K. Temperatures outside 50 to 650 °C count as those ends, and without graphite 9 of the 15 precursors didn't decompose below 650 °C. Most of the processes that grew the metal burn the ligands of Ru, Rh or Ir, and none confirms the model's growth from a chloride, or of a silicide or an aluminide.", "The model also missed our pass mark on published processes for Co, Cu, Ni, Pt, W and four nitrides, with no silicide or aluminide among them. They were listed beforehand, but the model was then changed after runs on closely related cycles, and a few weren't calculated. In rev-vdW-DF2 it grew the metal in 13 of 15 that did (7 if every adsorbate crowds every other, and 4 in RPBE), though two of those were only a Cu precursor's own decomposition. The count stayed at 13 until more of nitrogen's steps were added, which made it 14, but that came after these results had been seen, so the gain is no test. It grew the metal in just 2 of 12 more that had been set aside as poorer tests. It grew a conducting nitride in 2 of 10 that did, and only from 450 °C. Of 28 that gave an oxide, another nitride or nothing, it wrongly grew the conductor in 11 (4 with that crowding), and nothing in 14. With O₂ or O₃ as the only co-reactant, all 12 processes of Co, Cu, Ni and W really gave oxides, but it gave the metal in 7. It was off by a mean 122 K (23% of the absolute temperature; +89 K with its sign) in 11 lowest reported temperatures of growth, most of all on the nitrides, against 79 K for guessing their median. In 11 temperatures of decomposition, many only bounds and none on Cu or Ni, it was off by 264 K (51%; +264 K), or 135 K (26%; +84 K) with graphite, against 66 K. Those figures count as 650 °C the 2 that didn't grow below that, and the 7 that didn't decompose (1 with graphite).", "Against the tabulated enthalpies of 26 whole reactions of 12 precursors (halides, carbonyls and RuO₄), for each molecule of precursor, the mean absolute error was 1.57 eV (47% of the mean size) in rev-vdW-DF2, 1.59 (47%) in r²SCAN+rVV10, 1.94 (57%) in optB88-vdW and 1.76 (52%) in RPBE. Every one was too far uphill in every method, so the methods' spread doesn't show this error. VASP repeated three of them in all but RPBE, and was a further 0.05 to 0.36 eV uphill (2% to 13% of the error). In rev-vdW-DF2, 93 differences between them of over 0.3 eV (5.1 on average) were 15% off, and 95% had the right sign. So rev-vdW-DF2 missed our pass mark (0.5 eV and 15%). For 3 that burn two precursors' ligands, the mean absolute error was 5.53 eV (8.9% of the mean size) in rev-vdW-DF2, 4.46 (7.1%) in r²SCAN+rVV10, 5.67 (9.1%) in optB88-vdW and 4.88 (7.8%) in RPBE. So rev-vdW-DF2 missed our pass mark (the same).", "Against 15 barriers of small molecules on Ru, Rh, Ir and NiAl, derived from measurements (three are those of functionals that match molecular beams, one of them RPBE), the mean absolute error was 0.41 eV (46% of the mean size) in rev-vdW-DF2, 0.50 (55%) in r²SCAN+rVV10, 0.35 (39%) in optB88-vdW and 0.16 (18%) in RPBE. On average rev-vdW-DF2 put the 7 from the gas 0.56 eV (77%) too low, the 5 splittings on the surface 0.29 eV (31%) too low and the 3 recombinations 0.28 eV (22%) too high. In rev-vdW-DF2, 29 differences between them of over 0.2 eV (0.87 on average) were 58% off, and 86% had the right sign. So rev-vdW-DF2 missed our pass mark (0.2 eV and 25%, with differences under 50% off and 85% right in sign). RPBE met it. Trends between faces are barely tested. No measured case had a halogen, a precursor or a large ligand, or was on Mo or a silicide.", "Against 9 binding energies of H, O and small molecules on Ru, Rh and Ir, derived from measurements, the mean absolute error was 0.33 eV (29% of the mean size) in rev-vdW-DF2, 0.49 (43%) in r²SCAN+rVV10, 0.33 (29%) in optB88-vdW and 0.29 (25%) in RPBE. In rev-vdW-DF2, all of them were too strong. RPBE's error is mostly that of NH₃ and two alkanes, which it binds too weakly or not at all. In rev-vdW-DF2, 7 differences between them of over 0.2 eV (0.61 on average) were 25% off, and 100% had the right sign. So rev-vdW-DF2 missed our pass mark (0.2 eV and 25%, with differences under 50% off and 85% right in sign). Trends between faces are barely tested. No measured case had a halogen, a precursor or a large ligand, or was on Mo or a compound."], "this_network": {"fragments": 87, "steps": {"with a saddle": 111, "with an estimated top": 5, "dropped, since a fragment of theirs falls apart by itself": 1, "left out for want of a value": 1}, "layers": 12, "left_out": ["C2H5* → CH3* + CH2*"]}, "how_steps_are_given": "Each functional's list is the reaction energy and the barrier (electronic, in eV), and log10 of the rate constant per second at 200, 300 and 400 °C. All are for the bare face, and count from reactants that lie apart, so crowding changes them. A rate is the constant times each reactant's coverage, and a landing's is for one site at its dose's pressure. The bonds and the prefactor are rev-vdW-DF2's, and the prefactor goes with the electronic barrier at 300 °C. The lists of fastest steps rank only scissions, chosen transfers and desorption, and not additions or most other reverse steps, which may be faster.", "cycle": {"simulation": "rev-vdW-DF2's at 400 °C", "outcome": "no growth of Ir, with solid C favoured", "route": "A closed route for one unit of film, which doesn't run at any useful rate. It's pieced together from the commonest steps in any of that simulation's cycles, with a preference for taking up a co-reactant and for ordinary by-products.", "net": {"reaction": "Ir(EtCp)(chd)(g) + 9/2 CH3OH(g) → Ir(s) + 13/2 C2H4(g) + 9/2 HCHO(g)", "electronic energy, and free energy at 200, 300 and 400 °C with each gas at 1 bar, in eV": {"rev-vdW-DF2": [6.35, 1.17, 0.25, -0.65], "r²SCAN+rVV10": [7.1, 1.92, 1.01, 0.1], "optB88-vdW": [5.86, 0.68, -0.23, -1.14], "RPBE": [4.76, -0.42, -1.33, -2.24]}, "agreement": "The functionals disagree on the sign at 300 °C, where they differ by up to 2.34 eV, or 332% of its mean size.", "by_other_methods": {"about": "Enthalpy at 298 K, partly from measurement. The gases and the solid's free atoms are in each method, in Gaussians, with rev-vdW-DF2's vibrations. The atoms condense by their elements' measured enthalpies of sublimation (CRC Handbook, 2000), and a compound forms from its elements in rev-vdW-DF2. It has no spin–orbit coupling, whose lowering of a heavy atom would put deposition further downhill. No rate or simulation uses it. Against the tabulated enthalpies of 12 reductions of gaseous halides and oxides by H₂, the mean absolute error was 0.46 eV (20% of the mean size) in ωB97M-V, 0.55 (23%) in ωB97M(2) and 0.35 (15%) in CCSD(T). So ωB97M-V missed our pass mark (0.5 eV and 15%). On the 26 reactions by which the slabs' methods were checked, the mean absolute error was 0.72 eV (21% of the mean size) in ωB97M-V, 0.85 (25%) in ωB97M(2) and 0.32 (9.4%) in CCSD(T). On the 3 that burn ligands, the mean absolute error was 1.68 eV (2.7% of the mean size) in ωB97M-V, 1.68 (2.7%) in ωB97M(2) and 0.32 (2.1%) in CCSD(T) (on the 1 that gave a value). No scored case had Rh or Ir.", "enthalpy_at_25_°C_eV": {"CCSD(T)": 5.93, "ωB97M-V": 5.95, "ωB97M(2)": 6.82}}}, "doses": [{"dose": "Ir(EtCp)(chd)", "sum": "Ir(EtCp)(chd)(g) + 3/4 CCHCHC* + 15/2 H* → Ir(s) + 13/2 C2H4(g) + 3 C*", "steps": [{"step": "Ir(EtCp)(chd)(g) → Ir(EtCp)(chd)*", "rev-vdW-DF2": [-1.62, 0.0, 3.6, 3.6, 3.5], "r²SCAN+rVV10": [-1.98, 0.0, 3.6, 3.6, 3.5], "optB88-vdW": [-1.7, 0.0, 3.6, 3.6, 3.5], "RPBE": [0.07, 0.07, -2.3, -2.0, -1.8]}, {"step": "Ir(EtCp)(chd)* → Ir(chd)* + (EtCp)*", "note": "Its top isn't a converged saddle, but is held where a learned potential's was.", "rev-vdW-DF2": [-4.15, 11.4, 11.6, 11.7], "r²SCAN+rVV10": [-4.49, 0.1, 12.1, 12.1, 12.2], "optB88-vdW": [-4.03, 0.26, 10.4, 10.7, 11.0], "RPBE": [-3.46, 8.0, 8.7, 9.3], "log10_prefactor": 13.0}, {"step": "Ir(chd)* → Ir(cyclo[CH2CHCHCHCHCH])* + H*", "rev-vdW-DF2": [-0.42, 0.44, 8.8, 9.3, 9.6], "r²SCAN+rVV10": [-0.53, 0.36, 9.7, 10.0, 10.2], "optB88-vdW": [-0.35, 0.57, 7.5, 8.2, 8.7], "RPBE": [-0.26, 1.09, 1.8, 3.5, 4.7], "bonds_at_the_saddle": "C–H 1.59 Å", "log10_prefactor": 13.1}, {"step": "(EtCp)* → cyclo[C(CH2CH2)CHCHCHCH]* + H*", "rev-vdW-DF2": [-0.48, 0.44, 8.6, 9.1, 9.6], "r²SCAN+rVV10": [-0.63, 0.37, 9.4, 9.8, 10.1], "optB88-vdW": [-0.4, 0.55, 7.5, 8.2, 8.8], "RPBE": [-0.1, 0.78, 5.0, 6.2, 7.0], "bonds_at_the_saddle": "C–H 1.44 Å", "log10_prefactor": 13.0}, {"step": "cyclo[C(CH2CH2)CHCHCHCH]* → cyclo[C(CH2CH)CHCHCHCH]* + H*", "rev-vdW-DF2": [-0.5, 0.14, 12.5, 12.6, 12.6], "r²SCAN+rVV10": [-0.61, 0.08, 13.0, 13.1, 13.0], "optB88-vdW": [-0.41, 0.22, 11.6, 11.8, 12.0], "RPBE": [-0.41, 0.21, 11.7, 11.9, 12.1], "bonds_at_the_saddle": "C–H 1.50 Å", "log10_prefactor": 13.8}, {"step": "Ir(cyclo[CH2CHCHCHCHCH])* → Ir* + cyclo[CH2CHCHCHCHCH]*", "rev-vdW-DF2": [-0.63, 5.5, 6.6, 7.4], "r²SCAN+rVV10": [-0.69, 0.57, 6.7, 7.5, 8.2], "optB88-vdW": [-0.6, 0.75, 4.7, 5.9, 6.8], "RPBE": [0.01, 1.45, -2.8, -0.2, 1.5], "bonds_at_the_saddle": "Ir–C 3.10 Å", "log10_prefactor": 12.5}, {"step": "cyclo[C(CH2CH)CHCHCHCH]* → cyclo[C(CH2C)CHCHCHCH]* + H*", "rev-vdW-DF2": [-0.14, 7.3, 8.3, 9.1], "r²SCAN+rVV10": [-0.25, 0.63, 7.6, 8.6, 9.3], "optB88-vdW": [-0.1, 0.72, 6.7, 7.8, 8.7], "RPBE": [-0.1, 0.71, 6.8, 7.9, 8.7], "bonds_at_the_saddle": "C–H 1.41 Å", "log10_prefactor": 14.1}, {"step": "cyclo[C(CH2C)CHCHCHCH]* → CHCHCHCHCCH2C*", "rev-vdW-DF2": [0.38, 1.09, 1.7, 3.7, 5.1], "r²SCAN+rVV10": [0.2, 1.07, 1.9, 3.9, 5.2], "optB88-vdW": [1.14, 1.2, 3.2, 4.7], "RPBE": [0.51, 1.13, 1.3, 3.3, 4.7], "bonds_at_the_saddle": "C–C 1.97 Å", "log10_prefactor": 13.3}, {"step": "cyclo[CH2CHCHCHCHCH]* → C6H6* + H*", "rev-vdW-DF2": [7.9, 8.9, 9.6], "r²SCAN+rVV10": [-0.79, 0.56, 8.3, 9.2, 9.8], "optB88-vdW": [-0.61, 7.1, 8.2, 9.0], "RPBE": [-0.57, 0.66, 7.2, 8.3, 9.0], "bonds_at_the_saddle": "C–H 1.33 Å", "log10_prefactor": 14.1}, {"step": "CHCHCHCHCCH2C* → CHCCHCHCCH2C* + H*", "rev-vdW-DF2": [0.13, 11.7, 11.9, 12.1], "r²SCAN+rVV10": [-0.7, 11.3, 11.6, 11.7], "optB88-vdW": [-0.69, 0.12, 11.7, 11.9, 12.1], "RPBE": [-0.7, 0.09, 12.1, 12.2, 12.3], "bonds_at_the_saddle": "C–H 1.35 Å", "log10_prefactor": 13.0}, {"step": "C6H6* → cyclo[CCHCHCHCHCH]* + H*", "rev-vdW-DF2": [0.66, 1.35, -0.1, 2.1, 3.7], "r²SCAN+rVV10": [0.6, 1.35, -0.2, 2.1, 3.7], "optB88-vdW": [0.72, 1.43, -1.0, 1.4, 3.1], "RPBE": [0.72, 1.41, -0.8, 1.6, 3.3], "bonds_at_the_saddle": "C–H 1.55 Å", "log10_prefactor": 14.0}, {"step": "CHCCHCHCCH2C* → CCH2CCHCHCC* + H*", "rev-vdW-DF2": [0.28, 0.98, 4.0, 5.6, 6.8], "r²SCAN+rVV10": [0.19, 0.97, 4.2, 5.8, 6.9], "optB88-vdW": [0.33, 1.04, 3.4, 5.1, 6.4], "RPBE": [0.34, 1.04, 3.4, 5.1, 6.4], "bonds_at_the_saddle": "C–H 1.52 Å", "log10_prefactor": 14.3}, {"step": "cyclo[CCHCHCHCHCH]* → cyclo[CCCHCHCHCH]* + H*", "rev-vdW-DF2": [-0.3, 0.37, 10.4, 10.9, 11.3], "r²SCAN+rVV10": [-0.36, 0.36, 10.4, 11.0, 11.3], "optB88-vdW": [-0.32, 0.37, 10.4, 10.9, 11.3], "RPBE": [-0.43, 0.25, 11.6, 12.0, 12.2], "bonds_at_the_saddle": "C–H 1.44 Å", "log10_prefactor": 14.2}, {"step": "CCH2CCHCHCC* → CCHCHCC* + CH2C*", "rev-vdW-DF2": [0.28, 1.17, 2.2, 4.2, 5.7], "r²SCAN+rVV10": [0.21, 1.24, 1.4, 3.6, 5.2], "optB88-vdW": [0.33, 1.11, 2.7, 4.7, 6.1], "RPBE": [0.22, 1.1, 2.9, 4.9, 6.2], "bonds_at_the_saddle": "C–C 2.54 Å", "log10_prefactor": 14.5}, {"step": "cyclo[CCCHCHCHCH]* → CCHCHCHCHC*", "rev-vdW-DF2": [0.3, 1.7, -4.3, -1.2, 0.9], "r²SCAN+rVV10": [0.23, 1.63, -3.5, -0.6, 1.4], "optB88-vdW": [0.55, 1.75, -4.8, -1.7, 0.5], "RPBE": [0.51, 1.83, -5.7, -2.4, -0.1], "bonds_at_the_saddle": "C–C 2.22 Å", "log10_prefactor": 13.7}, {"step": "CCHCHCHCHC* → CCHCHCHCC* + H*", "rev-vdW-DF2": [-0.34, 8.8, 9.6, 10.1], "r²SCAN+rVV10": [-0.48, 0.42, 9.6, 10.2, 10.6], "optB88-vdW": [-0.32, 0.52, 8.5, 9.3, 9.9], "RPBE": [-0.28, 0.54, 8.2, 9.1, 9.7], "bonds_at_the_saddle": "C–H 1.41 Å", "log10_prefactor": 13.9}, {"step": "CCHCHCHCC* → CCCHCHCC* + H*", "rev-vdW-DF2": [-0.34, 8.9, 9.7, 10.2], "r²SCAN+rVV10": [-0.48, 0.42, 9.7, 10.3, 10.7], "optB88-vdW": [-0.32, 0.53, 8.5, 9.3, 9.9], "RPBE": [-0.27, 0.56, 8.2, 9.0, 9.7], "bonds_at_the_saddle": "C–H 1.41 Å", "log10_prefactor": 14.0}, {"step": "CCCHCHCC* → CCHCHCC* + C*", "rev-vdW-DF2": [0.0, 1.39, -1.4, 1.2, 2.9], "r²SCAN+rVV10": [-0.08, 1.42, -1.7, 0.9, 2.8], "optB88-vdW": [0.0, 1.33, -0.7, 1.7, 3.4], "RPBE": [-0.02, 1.39, -1.4, 1.1, 2.9], "bonds_at_the_saddle": "C–C 2.22 Å", "log10_prefactor": 13.4}, {"step": "CCHCHCC* → CCHCHC* + C*", "times": "2", "rev-vdW-DF2": [-0.43, 1.38, -0.4, 2.0, 3.8], "r²SCAN+rVV10": [-0.5, 1.5, -1.7, 1.0, 2.9], "optB88-vdW": [-0.3, 1.49, -1.6, 1.1, 3.0], "RPBE": [-0.45, 1.35, -0.1, 2.3, 4.0], "bonds_at_the_saddle": "C–C 1.87 Å", "log10_prefactor": 14.2}, {"step": "CCHCHC* → 2 CHC*", "times": "11/4", "rev-vdW-DF2": [-0.29, 1.3, 0.1, 2.4, 4.0], "r²SCAN+rVV10": [-0.35, 1.35, -0.5, 1.9, 3.6], "optB88-vdW": [-0.3, 1.29, 0.2, 2.5, 4.1], "RPBE": [-0.27, 1.37, -0.6, 1.8, 3.5], "bonds_at_the_saddle": "C–C 2.00 Å", "log10_prefactor": 13.9}, {"step": "CH2C* → CHC* + H*", "rev-vdW-DF2": [-0.34, 0.41, 9.7, 10.2, 10.6], "r²SCAN+rVV10": [-0.43, 0.37, 10.1, 10.6, 10.9], "optB88-vdW": [-0.3, 0.44, 9.3, 9.9, 10.4], "RPBE": [-0.23, 0.5, 8.7, 9.5, 10.0], "bonds_at_the_saddle": "C–H 1.44 Å", "log10_prefactor": 13.8}, {"step": "CHC* + H* → C2H2*", "times": "13/2", "rev-vdW-DF2": [-0.21, 0.73, 5.1, 6.5, 7.4], "r²SCAN+rVV10": [-0.11, 0.81, 4.2, 5.8, 6.8], "optB88-vdW": [-0.27, 0.73, 5.1, 6.5, 7.4], "RPBE": [-0.26, 0.72, 5.2, 6.6, 7.5], "bonds_at_the_saddle": "C–H 1.47 Å", "log10_prefactor": 12.9}, {"step": "C2H2* + H* → CH2CH*", "times": "13/2", "rev-vdW-DF2": [0.76, 1.03, 2.0, 4.0, 5.3], "r²SCAN+rVV10": [0.83, 1.05, 1.8, 3.8, 5.2], "optB88-vdW": [0.77, 1.04, 2.0, 3.9, 5.3], "RPBE": [0.74, 1.0, 2.4, 4.3, 5.6], "bonds_at_the_saddle": "C–H 1.44 Å", "log10_prefactor": 13.1}, {"step": "CH2CH* + H* → C2H4*", "times": "13/2", "rev-vdW-DF2": [0.41, 0.69, 5.0, 6.4, 7.4], "r²SCAN+rVV10": [0.57, 0.75, 4.4, 5.9, 6.9], "optB88-vdW": [0.24, 0.69, 5.1, 6.5, 7.4], "RPBE": [0.2, 5.2, 6.6, 7.5], "bonds_at_the_saddle": "C–H 1.47 Å", "log10_prefactor": 12.5}, {"step": "C2H4* → C2H4(g)", "times": "13/2", "rev-vdW-DF2": [1.68, 1.68, -0.7, 2.3, 4.4], "r²SCAN+rVV10": [1.92, 1.92, -3.2, 0.2, 2.6], "optB88-vdW": [1.63, 1.63, -0.1, 2.8, 4.8], "RPBE": [0.92, 0.92, 7.4, 9.0, 10.1], "log10_prefactor": 17.1}, {"step": "Ir* → Ir(s)", "reaction_energy_eV": {"rev-vdW-DF2": -0.85, "r²SCAN+rVV10": -0.91, "optB88-vdW": -0.74, "RPBE": -0.7}}]}, {"dose": "CH3OH", "sum": "9/2 CH3OH(g) + 3 C* → 3/4 CCHCHC* + 9/2 HCHO(g) + 15/2 H*", "steps": [{"step": "CH3OH(g) → CH3OH*", "times": "9/2", "rev-vdW-DF2": [-0.76, 0.0, 5.2, 5.1, 5.1], "r²SCAN+rVV10": [-0.93, 0.0, 5.2, 5.1, 5.1], "optB88-vdW": [-0.78, 0.0, 5.2, 5.1, 5.1], "RPBE": [-0.13, 0.0, 2.6, 2.6, 2.7]}, {"step": "CH3OH* → CH3O* + H*", "times": "9/2", "rev-vdW-DF2": [-0.47, 9.1, 9.7, 10.1], "r²SCAN+rVV10": [-0.6, 9.1, 9.7, 10.1], "optB88-vdW": [-0.45, 0.54, 8.5, 9.2, 9.7], "RPBE": [-0.26, 0.68, 7.1, 8.1, 8.7], "bonds_at_the_saddle": "O–H 1.28 Å", "log10_prefactor": 14.0}, {"step": "CH3O* → HCHO* + H*", "times": "9/2", "rev-vdW-DF2": [-0.38, 8.1, 8.9, 9.5], "r²SCAN+rVV10": [-0.54, 0.61, 7.9, 8.8, 9.4], "optB88-vdW": [-0.21, 0.69, 7.1, 8.1, 8.8], "RPBE": [-0.15, 0.61, 7.9, 8.8, 9.4], "bonds_at_the_saddle": "C–H 1.44 Å", "log10_prefactor": 14.1}, {"step": "HCHO* → HCHO(g)", "times": "9/2", "rev-vdW-DF2": [1.48, 1.48, 1.8, 4.5, 6.4], "r²SCAN+rVV10": [1.83, 1.83, -1.9, 1.5, 3.8], "optB88-vdW": [1.37, 1.37, 3.0, 5.6, 7.3], "RPBE": [0.61, 0.61, 11.1, 12.2, 13.0], "log10_prefactor": 17.6}, {"step": "2 C* → C2*", "times": "3/2", "rev-vdW-DF2": [1.23, 2.39, -12.5, -8.1, -4.9], "r²SCAN+rVV10": [1.4, 2.52, -14.0, -9.3, -5.9], "optB88-vdW": [1.07, 2.22, -10.7, -6.5, -3.6], "RPBE": [1.23, 2.37, -12.3, -7.9, -4.8], "bonds_at_the_saddle": "C–C 2.08 Å", "log10_prefactor": 12.9}, {"step": "C2* + H* → CHC*", "times": "3/2", "rev-vdW-DF2": [-0.73, 0.61, 6.5, 7.7, 8.5], "r²SCAN+rVV10": [-0.7, 5.8, 7.1, 8.0], "optB88-vdW": [-0.73, 0.62, 6.4, 7.6, 8.4], "RPBE": [-0.8, 0.6, 6.6, 7.7, 8.5], "bonds_at_the_saddle": "C–H 1.58 Å", "log10_prefactor": 13.0}, {"step": "2 CHC* → CCHCHC*", "times": "3/4", "rev-vdW-DF2": [0.29, 1.6, -4.2, -1.2, 0.9], "r²SCAN+rVV10": [0.35, 1.71, -5.4, -2.2, 0.0], "optB88-vdW": [0.3, 1.59, -4.2, -1.2, 0.9], "RPBE": [0.27, 1.64, -4.6, -1.6, 0.6], "bonds_at_the_saddle": "C–C 2.00 Å", "log10_prefactor": 12.8}]}]}, "competing_reactions": {"fastest_steps_of_each_reactant_and_ligand": {"Ir(EtCp)(chd)*": [{"step": "Ir(EtCp)(chd)* → Ir(chd)* + (EtCp)*", "values": "as above"}, {"step": "Ir(EtCp)(chd)* + H* → Ir(chd)* + EtCpH*", "note": "Its top isn't a converged saddle, but is held where a learned potential's was.", "rev-vdW-DF2": [-3.43, 0.13, 11.3, 11.4, 11.4], "r²SCAN+rVV10": [-3.65, 0.02, 12.4, 12.3, 12.2], "optB88-vdW": [-3.37, 0.25, 10.0, 10.3, 10.5], "RPBE": [-2.7, 0.52, 7.2, 7.9, 8.5], "log10_prefactor": 12.5}, {"step": "Ir(EtCp)(chd)* → Ir(cyclo[C(CH2CH2)CHCHCHCH])(chd)* + H*", "rev-vdW-DF2": [-4.17, 7.8, 8.5, 9.1], "r²SCAN+rVV10": [-4.68, 0.47, 9.0, 9.6, 10.0], "optB88-vdW": [-3.91, 0.8, 5.5, 6.7, 7.5], "RPBE": [-2.42, 1.13, 2.0, 3.8, 5.0], "bonds_at_the_saddle": "C–H 1.42 Å", "log10_prefactor": 13.7}, {"step": "Ir(EtCp)(chd)* → Ir(EtCp)(chd)(g)", "rev-vdW-DF2": [1.62, 1.62, 0.9, 3.8, 5.8], "r²SCAN+rVV10": [1.98, 1.98, -2.9, 0.7, 3.2], "optB88-vdW": [1.7, 1.7, 0.1, 3.1, 5.2], "RPBE": [-0.07, 0.0, 13.0, 13.1, 13.1], "log10_prefactor": 18.1}], "CH3OH*": [{"step": "CH3OH* → CH3OH(g)", "rev-vdW-DF2": [0.76, 0.76, 8.8, 10.0, 10.9], "r²SCAN+rVV10": [0.93, 0.93, 6.9, 8.5, 9.5], "optB88-vdW": [0.78, 0.78, 8.5, 9.8, 10.7], "RPBE": [0.13, 0.13, 13.0, 13.1, 13.1], "log10_prefactor": 16.7}, {"step": "CH3OH* → CH3O* + H*", "values": "as above"}, {"step": "CH3OH* → CH2OH* + H*", "rev-vdW-DF2": [0.53, 7.7, 8.4, 8.9], "r²SCAN+rVV10": [-0.62, 0.48, 8.2, 8.8, 9.3], "optB88-vdW": [-0.41, 0.63, 6.6, 7.5, 8.1], "RPBE": [-0.27, 0.72, 5.6, 6.7, 7.5], "bonds_at_the_saddle": "C–H 1.38 Å", "log10_prefactor": 13.1}], "(EtCp)*": [{"step": "(EtCp)* → cyclo[C(CH2CH2)CHCHCHCH]* + H*", "values": "as above"}], "chd*": [{"step": "chd* → cyclo[CH2CHCHCHCHCH]* + H*", "rev-vdW-DF2": [-0.93, 0.12, 12.5, 12.6, 12.6], "r²SCAN+rVV10": [-1.1, 0.04, 13.0, 13.1, 13.1], "optB88-vdW": [-0.86, 0.19, 11.8, 12.0, 12.1], "RPBE": [-0.76, 0.24, 11.3, 11.6, 11.8], "bonds_at_the_saddle": "C–H 1.39 Å", "log10_prefactor": 13.7}, {"step": "chd* → chd(g)", "rev-vdW-DF2": [2.98, 2.98, -13.1, -7.6, -3.8], "r²SCAN+rVV10": [3.4, 3.4, -17.4, -11.2, -6.8], "optB88-vdW": [2.84, 2.84, -11.6, -6.3, -2.7], "RPBE": [1.36, 1.36, 4.2, 6.7, 8.4], "log10_prefactor": 18.7}]}, "the_precursor_alone": {"about": "One dose and purge of the precursor on the clean face at 400 °C, in rev-vdW-DF2's simulation.", "gases_given_off_less_taken_up_per_nm2": {"H2(g)": 7.9, "Ir(EtCp)(chd)(g)": -1.4, "C6H6(g)": 0.34}, "left_on_each_nm2": {"CCCHCHCC*": 2.2, "CHCCHCHC*": 0.52, "C*": 0.23, "CCHCHC*": 0.057}, "one_of_its_routes": "Ir(EtCp)(chd)(g) → Ir(s) + C6H6(g) + 1/3 CCCHCHCC* + CHCCHCHC* + 11/3 H2(g)", "steps": [{"step": "Ir(EtCp)(chd)(g) → Ir(EtCp)(chd)*", "values": "as above"}, {"step": "Ir(EtCp)(chd)* → Ir(chd)* + (EtCp)*", "values": "as above"}, {"step": "Ir(chd)* → Ir(cyclo[CH2CHCHCHCHCH])* + H*", "values": "as above"}, {"step": "(EtCp)* → cyclo[C(CH2CH2)CHCHCHCH]* + H*", "values": "as above"}, {"step": "cyclo[C(CH2CH2)CHCHCHCH]* → cyclo[C(CH2CH)CHCHCHCH]* + H*", "values": "as above"}, {"step": "Ir(cyclo[CH2CHCHCHCHCH])* → Ir* + cyclo[CH2CHCHCHCHCH]*", "values": "as above"}, {"step": "cyclo[C(CH2CH)CHCHCHCH]* → cyclo[C(CH2C)CHCHCHCH]* + H*", "values": "as above"}, {"step": "cyclo[C(CH2C)CHCHCHCH]* → CHCHCHCHCCH2C*", "values": "as above"}, {"step": "cyclo[CH2CHCHCHCHCH]* → C6H6* + H*", "values": "as above"}, {"step": "CHCHCHCHCCH2C* → CHCCHCHCCH2C* + H*", "values": "as above"}, {"step": "CHCCHCHCCH2C* → CHCCHCHC* + CH2C*", "rev-vdW-DF2": [0.19, 1.16, 2.2, 4.3, 5.7], "r²SCAN+rVV10": [0.15, 1.24, 1.4, 3.6, 5.2], "optB88-vdW": [0.26, 1.11, 2.8, 4.7, 6.1], "RPBE": [0.14, 1.1, 2.9, 4.8, 6.2], "bonds_at_the_saddle": "C–C 2.50 Å", "log10_prefactor": 14.5}, {"step": "C6H6* → C6H6(g)", "rev-vdW-DF2": [3.11, 3.11, -15.5, -9.8, -5.8], "r²SCAN+rVV10": [3.58, 3.58, -20.5, -13.9, -9.3], "optB88-vdW": [2.9, 2.9, -13.3, -8.0, -4.3], "RPBE": [1.42, 1.42, 2.5, 5.0, 6.8], "log10_prefactor": 17.5}, {"step": "CH2C* → CHC* + H*", "values": "as above"}, {"step": "CHC* → CH* + C*", "times": "1/3", "rev-vdW-DF2": [-0.58, 1.35, -0.8, 1.6, 3.3], "r²SCAN+rVV10": [-0.71, 1.35, -0.9, 1.6, 3.3], "optB88-vdW": [-0.47, 1.4, -1.4, 1.1, 2.9], "RPBE": [-0.56, 1.35, -0.8, 1.6, 3.3], "bonds_at_the_saddle": "C–C 1.95 Å", "log10_prefactor": 13.5}, {"step": "2 CHC* → CCHCHC*", "times": "1/3", "values": "as above"}, {"step": "CH* → C* + H*", "times": "1/3", "rev-vdW-DF2": [0.09, 1.03, 3.5, 5.2, 6.5], "r²SCAN+rVV10": [0.01, 1.06, 3.3, 5.0, 6.3], "optB88-vdW": [0.13, 1.09, 2.9, 4.8, 6.1], "RPBE": [0.14, 1.08, 3.0, 4.8, 6.1], "bonds_at_the_saddle": "C–H 1.46 Å", "log10_prefactor": 14.3}, {"step": "CCHCHC* + C* → CCHCHCC*", "times": "1/3", "rev-vdW-DF2": [0.43, 1.81, -6.1, -2.7, -0.4], "r²SCAN+rVV10": [0.5, 2.0, -8.0, -4.4, -1.7], "optB88-vdW": [0.3, 1.79, -5.9, -2.6, -0.2], "RPBE": [0.45, 1.8, -5.9, -2.6, -0.3], "bonds_at_the_saddle": "C–C 1.87 Å", "log10_prefactor": 13.2}, {"step": "CCHCHCC* + C* → CCCHCHCC*", "times": "1/3", "rev-vdW-DF2": [0.0, 1.39, -1.9, 0.7, 2.5], "r²SCAN+rVV10": [0.08, 1.5, -3.1, -0.3, 1.7], "optB88-vdW": [0.0, 1.34, -1.3, 1.2, 2.9], "RPBE": [0.02, 1.42, -2.1, 0.5, 2.3], "bonds_at_the_saddle": "C–C 2.22 Å", "log10_prefactor": 12.9}, {"step": "2 H* → H2*, with no saddle by assumption", "times": "11/3", "note": "Many starts of H2* fell apart as they relaxed on the learned potential PET-MAD, so the simulation lets it split and rejoin with no saddle, beside any path that has one. DFT didn't test that.", "reaction_energy_eV": {"rev-vdW-DF2": 1.24, "r²SCAN+rVV10": 1.51, "optB88-vdW": 1.13, "RPBE": 1.04}}, {"step": "H2* → H2(g)", "times": "11/3", "rev-vdW-DF2": [0.05, 0.05, 11.7, 11.6, 11.6], "r²SCAN+rVV10": [0.07, 0.07, 11.5, 11.5, 11.4], "optB88-vdW": [0.06, 0.06, 11.5, 11.5, 11.5], "RPBE": [-0.03, 0.0, 12.6, 12.3, 12.2], "log10_prefactor": 12.1}, {"step": "Ir* → Ir(s)", "values": "as above"}]}, "by_thermodynamics": {"about": "Each reactant's most favourable overall reaction by itself or with the film, whatever its rate, among the calculated solids and this network's gases, by rev-vdW-DF2's free energy at 300 °C.", "Ir(EtCp)(chd)": {"reaction": "Ir(EtCp)(chd)(g) → Ir(s) + 35/4 C(s) + 17/4 CH4(g)", "electronic energy, and free energy at 200, 300 and 400 °C with each gas at 1 bar, in eV": {"rev-vdW-DF2": [-5.58, -7.75, -8.15, -8.54], "r²SCAN+rVV10": [-5.75, -7.93, -8.33, -8.71], "optB88-vdW": [-5.77, -7.94, -8.34, -8.73], "RPBE": [-4.66, -6.84, -7.24, -7.62]}, "agreement": "The functionals agree on the sign at 300 °C, where they differ by up to 1.10 eV, or 14% of its mean size."}, "CH3OH": {"reaction": "CH3OH(g) → 1/4 CO2(g) + 3/4 CH4(g) + 1/2 H2O(g)", "electronic energy, and free energy at 200, 300 and 400 °C with each gas at 1 bar, in eV": {"rev-vdW-DF2": [-0.68, -0.99, -1.04, -1.09], "r²SCAN+rVV10": [-0.7, -1.01, -1.06, -1.11], "optB88-vdW": [-0.68, -0.99, -1.04, -1.1], "RPBE": [-0.78, -1.09, -1.15, -1.2]}, "agreement": "The functionals agree on the sign at 300 °C, where they differ by up to 0.11 eV, or 10% of its mean size."}}, "decomposition_in_the_gas": {"method": "Single points in Gaussian bases in our DFT code, on PBE0-D3(BJ) structures, for the single steps that a search with the learned potential OrbMol-v2 found likeliest. Saddles have transition-state theory's rates, and bonds that break without one a ceiling, from rejoining at every collision. The rates are for 10 Pa of the vapour in 100 Pa of N2, and are forward ones alone, so less is lost where the products rejoin. Surfaces, chains and routes of several steps aren't counted, and can be far faster. Against 5 measured rates of silanes' and aluminium alkyls' eliminations at high pressure, the rates were off by a mean factor of 18.1 in ωB97M-V, 19.8 in PBE0-D3(BJ) and 86.0 in r²SCAN-D4. As free-energy barriers, in ωB97M-V, 8 differences between them of over 0.2 eV (0.68 on average) were 29% off, and 100% had the right sign. So ωB97M-V missed our pass mark (tenfold, with differences under 50% off and 85% right in sign). No transition metal's rate was checked, nor the slowing at low pressure. These rates aren't in the simulation.", "Ir(EtCp)(chd)": {"fastest_at_400_°C": "Ir(EtCp)(chd) → Ir(cyclo[C(CH2)CHCHCHCH])(chd) + CH3", "doubts": ["A cyclic diene can pass its hydrogens to the metal and on to another ligand, or lose them as H2, in several steps, which the total lacks."], "log10 of a ceiling on the calculated channels' forward rate per second at 200, 300 and 400 °C": {"ωB97M-V": [-18.8, -12.1, -7.4], "PBE0-D3(BJ)": [-17.1, -10.7, -6.2], "r²SCAN-D4": [-13.6, -7.8, -3.8], "ωB97M(2)": [-19.1, -12.3, -7.6], "CCSD(T)": [-18.1, -11.6, -7.0]}}, "CH3OH": {"fastest_at_400_°C": "CH3OH → CH3 + OH", "log10 of a ceiling on the calculated channels' forward rate per second at 200, 300 and 400 °C": {"ωB97M-V": [-27.2, -20.1, -15.0], "PBE0-D3(BJ)": [-26.3, -19.3, -14.4], "r²SCAN-D4": [-24.5, -17.9, -13.2], "ωB97M(2)": [-27.5, -20.3, -15.2], "CCSD(T)": [-26.8, -19.7, -14.8]}}}}, "simulated_growth": {"about": "Simulated every 25 °C. Growth is the metal's atoms a nm² in the last cycle, and counts from 0.15. It's unlimited, as in chemical vapour deposition, if it's over 30 or if a dose of the precursor by itself still deposits over a quarter as much after 200 to 1,900 s of it, on the shared steps, which lack any traps or routes that this cycle's add. That deposit may then still be changing, by tenfold or more. What one reactant deposits otherwise is named at about that share, and etching is a net loss of the metal. Such rates assume an endless supply of gas. Self-limited growth needn't be saturated, since the cycle may clear the residues that stop a reactant by itself. A window is where growth is self-limited, the metal's share of the deposit is within 9 at.% of the film's, the precursor doesn't go on depositing with its residues, and no foreign solid is named. One is named only if it's favoured at the end of every dose (in unlimited growth, of the precursor's), among the elements and the incomplete set of compounds, nearly all binary, that were calculated. The face also has to hold over one atom a nm² of each of its foreign elements, even if only in whole ligands, so a solid may be favoured within a window too. Of several, the one that gains most for each of its atoms is named, though another may be more stable. Where the cycles swing, and no solid passes that test in all of them, one that passes it in over half of them is named. All four functionals put every checked deposition from a halide, a carbonyl or RuO4 too far uphill, by about half of its enthalpy's mean size, so a lack of growth, or etching, may be false even where they agree.", "doubt": "The precursor's carbon has no sink in the model's main runs, so any that stays shuts the face, and limits the growth by assumption. A lack of deposition by the precursor alone, or a window's upper end, is therefore no sign that it's stable. In the other limit, if its carbon can also become graphite with no barrier, which may be too easy, the precursor alone first goes on depositing at 300 °C in rev-vdW-DF2. Only bare C atoms and chains become graphite, so any other fragments can jam the face, and delay that by over 100 K.", "rev-vdW-DF2": {"outcomes": {"50 to 650 °C": "no growth of Ir, with solid C favoured"}, "°C": [100, 150, 200, 250, 300, 350, 400], "Ir in a cycle": [0, 0, 0, 0, 0, 0, 0], "Ir from the precursor alone, with no sink for its carbon": [0, 0, 0, 0, 0, 0, 0], "Ir from the precursor alone, if its residues can form solids, and its carbon graphite, with no barrier": [0, 0, 0, 0, 0.44, 5.4, 28], "where_the_layer_swings_from_cycle_to_cycle_so_that_the_last_ones'_mean_is_given": "600 to 625 °C", "C left in broken ligands by its first dose": [19, 18, 18, 17, 17, 17, 16], "at_400_°C_where_the_cycles_give_no_growth": {"left_on_each_nm2": {"CCCHCHCC*": 3.3, "C*": 0.12}, "most_limiting_step": "None was found within a few cycles, but making C2H2* → C2H2(g) ten times faster both ways helps later. Over the last 20 of 200 more cycles the mean growth is 4.6e-05 with that haste, and 1.8e-05 without. No other step was followed so long."}}, "r²SCAN+rVV10": {"outcomes": {"50 to 650 °C": "no growth of Ir, with solid C favoured"}, "°C": [100, 150, 200, 250, 300, 350, 400], "Ir in a cycle": [0, 0, 0, 0, 0, 0, 0], "Ir from the precursor alone, with no sink for its carbon": [0, 0, 0, 0, 0, 0, 0], "Ir from the precursor alone, if its residues can form solids, and its carbon graphite, with no barrier": [0, 0, 0, 0, 0, 9.8], "where_the_layer_swings_from_cycle_to_cycle_so_that_the_last_ones'_mean_is_given": "625 to 650 °C", "C left in broken ligands by its first dose": [24, 24, 24, 22, 18, 18, 18], "at_400_°C_where_the_cycles_give_no_growth": {"left_on_each_nm2": {"CCCHCHCC*": 3.2, "CCHCHC*": 0.11}, "most_limiting_step": "The face is still slowly filling with C, of which the doses remove less than they bring."}}, "optB88-vdW": {"outcomes": {"50 to 650 °C": "no growth of Ir, with solid C favoured"}, "°C": [100, 150, 200, 250, 300, 350, 400], "Ir in a cycle": [0, 0, 0, 0, 0, 0, 0], "Ir from the precursor alone, with no sink for its carbon": [0, 0, 0, 0, 0, 0, 0], "Ir from the precursor alone, if its residues can form solids, and its carbon graphite, with no barrier": [0, 0, 0, 0, 1.2, 6.7, 44], "C left in broken ligands by its first dose": [18, 18, 17, 17, 17, 17, 16], "at_400_°C_where_the_cycles_give_no_growth": {"left_on_each_nm2": {"CCCHCHCC*": 3.4}, "most_limiting_step": "CH3OH* → CH3O* + H*, in the dose and purge of CH3OH. Its barrier on the bare face is 0.54 eV. Made ten times faster both ways, it raises the growth a few cycles later from 6e-05 to 0.0001, the most of 2 tried that pile up no residue. Over the last 20 of 200 more cycles the mean growth is 0.00012 with that haste, and 3.9e-05 without."}}, "RPBE": {"outcomes": {"50 to 650 °C": "no growth of Ir"}, "°C": [100, 150, 200, 250, 300, 350, 400], "Ir in a cycle": [0, 0, 0, 0, 0, 0, 0], "Ir from the precursor alone, with no sink for its carbon": [0, 0, 0, 0, 0, 0, 0], "Ir from the precursor alone, if its residues can form solids, and its carbon graphite, with no barrier": [0, 0, 0, 0, 0, 0, 0], "C left in broken ligands by its first dose": [0, 0, 0, 0, 0, 0, 0], "at_400_°C_where_the_cycles_give_no_growth": {"left_on_each_nm2": {"C*": 0.081}, "most_limiting_step": "Ir(EtCp)(chd)* → Ir(chd)* + (EtCp)*, in the dose and purge of Ir(EtCp)(chd). Its barrier on the bare face is 0.49 eV. Made ten times faster both ways, it raises the growth a few cycles later from 6.8e-05 to 0.00062, the most of 46 tried that pile up no residue. Over the last 20 of 200 more cycles the mean growth is 0.00046 with that haste, and 6.5e-05 without."}}, "rev-vdW-DF2, if every adsorbate crowds every other": {"50 to 650 °C": "no growth of Ir, with solid C favoured"}}, "one_simulated_cycle": {"about": "Cycle 100 of rev-vdW-DF2's simulation at 400 °C, on each nm². Only the largest amounts are given.", "doses": [{"dose": "Ir(EtCp)(chd)", "gases_given_off_less_taken_up": {}, "left_after_its_purge": {"CCCHCHCC*": 3.3, "C*": 0.12}}, {"dose": "CH3OH", "gases_given_off_less_taken_up": {"H2(g)": 0.046, "CH3OH(g)": -0.039, "HCHO(g)": 0.031, "CO(g)": 0.008}, "left_after_its_purge": {"CCCHCHCC*": 3.3, "C*": 0.12}}]}, "simulated_window_up_to_400_°C": {"rev-vdW-DF2": "none", "r²SCAN+rVV10": "none", "optB88-vdW": "none", "RPBE": "none", "agreement": "No functional has one.", "rev-vdW-DF2, if every adsorbate crowds every other": "none", "rev-vdW-DF2, if the steps whose tops weren't found have no barrier": "none"}}